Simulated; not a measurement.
{"formula": "RbLaCr2O8", "space_group": "P4/nnc", "property": "relaxed structure and formation energy", "method": {"name": "r²SCAN", "program": "dft", "known_error": "On oxides and halides in our tests, it missed measured formation enthalpies by 0.07 eV per atom and volumes by 1% on average. Its competing phases and elements may have used any of our builds. Put on one zero, their energies agreed within 0.13 meV per atom in nine of ten, but about one magnetic run in fifty ended in another state."}, "notes": ["A learned potential took the relaxation's first steps, and DFT finished it. No distortion of lower symmetry was looked for, except any that an order of spins or orbitals brings, so the crystal may be unstable against one.", "The hull is built from a list of measured and predicted phases of these elements, in the same method. Most of those were relaxed by a learned potential and then loosely by DFT, which in a few left the potential's cell as it was.", "In our tests the cohesive energies of 22 transition metals missed by 0.4 eV per atom on average, and a compound carries its elements' errors in proportion.", "In a chromate or an alkali metal's vanadate, the gap in r²SCAN can be too wide, as four were by 15 to 23% in our tests."], "values": {"formation_energy_eV_per_atom": -2.429, "energy_above_hull_meV_per_atom": 0, "cohesive_energy_eV_per_atom": 5.29, "band_gap_eV": 2.74, "gap_is_direct": true, "least_direct_gap_eV": 2.74, "density_g_per_cm3": 4.06, "volume_Å3_per_atom": 15.55, "magnetic_order": "none", "dimensions_of_bonding": 3, "is_polar": false, "nearest_neighbours_Å": {"Cr–O": 1.64, "La–O": 2.5, "Rb–O": 3.12}, "neighbours": {"Rb": "8 O at 3.12 Å", "La": "8 O at 2.50 Å [LaO₈ square antiprism]", "Cr": "4 O at 1.64 Å [CrO₄ tetrahedron]", "O": "1 Cr at 1.64 Å, 1 La at 2.50 Å and 1 Rb at 3.12 Å"}, "shortest_distances_of_other_pairs_Å": {"Rb–Cr": 3.93, "La–Cr": 3.93}, "lowest_mixture_of_other_formulas": [{"formula": "La2Cr3O12", "space_group": "Fddd", "share_of_atoms": 0.708, "formation_energy_eV_per_atom": -2.494, "structure_is_by_analogy": true}, {"formula": "Rb2CrO4", "space_group": "Pnma", "share_of_atoms": 0.292, "formation_energy_eV_per_atom": -2.148, "structure_is_from": "the Materials Project"}], "energy_above_that_mixture_meV_per_atom": -36}, "structure": {"origin_choice": 2, "cell": {"a": 6.358, "c": 9.236}, "sites": [["Rb", "2a", 0.25, 0.25, 0.25], ["La", "2b", 0.25, 0.25, 0.75], ["Cr", "4d", 0.25, 0.75, 0], ["O", "16k", 0.0649, 0.6514, 0.1034]], "relaxed_in": "r²SCAN", "before_relaxation": {"source": "a guess, made by putting other elements into another crystal's structure, and relaxing or resizing it with learned potentials", "space_group": "P4/nnc", "origin_choice": 2, "cell": {"a": 6.343, "c": 9.245}, "sites": [["Rb", "2a", 0.25, 0.25, 0.25], ["La", "2b", 0.25, 0.25, 0.75], ["Cr", "4d", 0.25, 0.75, 0], ["O", "16k", 0.065, 0.6494, 0.1044]]}}, "notes_on_the_results": {"notes": ["Through its 8 O, La shares corners with 8 Cr. Through its 4 O, Cr shares corners with 4 La. That count leaves out Rb.", "The formation energy is relative to bcc Rb, double hcp La, antiferromagnetic bcc Cr and O₂ molecules.", "Another structure of this formula, one from Alexandria in space group P-3, lies 46 meV per atom above the crystal.", "The relaxed crystal is itself among the listed phases, one built by analogy with a form of RbLaMo₂O₈.", "No moments survive from a start with parallel spins.", "The band gap is direct, at Γ."]}, "run_times": {"relaxation_and_ground_state": ["The learned potential PET-OMat, first guess at the structure, which DFT may not use (24 atoms): 10 s on 4 vCPUs (Intel Xeon).", "r²SCAN single point, 2 runs (24 atoms): 24 s (100 k-points) and 29 s (36 k-points, spin-polarised) on 4 vCPUs (Intel Xeon).", "r²SCAN relaxation (24 atoms, 36 k-points, 6 steps): 7 s on 16 vCPUs (Intel Xeon).", "r²SCAN single point with band energies (24 atoms, 36 k-points, bands at 42 k-points): 12 s on 16 vCPUs (Intel Xeon).", "r²SCAN single point with band energies (24 atoms, 36 k-points, bands at 3 k-points): 14 s on 4 vCPUs (Intel Xeon).", "Together these used 10 vCPU-minutes."]}}